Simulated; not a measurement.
{"material": "amorphous Sn₀.₉Hf₀.₁O₁.₂₂N₀.₅₂ on GaN", "family": "amorphous insulators on GaN and silicon carbide", "design": {"channel": "GaN", "host": "Sn", "guest": "Hf", "share": 0.1, "nitrogen": 0.3}, "what": "one periodic stack of amorphous Sn₀.₉Hf₀.₁O₁.₂₂N₀.₅₂ and GaN(0001), with two interfaces", "formula": "Ga120Hf4Sn38H18N144O57", "method": "Quenched from the melt with the learned potential PET-MAD, and partly relaxed in r²SCAN with the channel's inner planes held. The barriers use this stack's line-up, HSE06 edges for the channel, and dielectric-dependent PBE0 edges for the vibrating glass. The channel is two mirrored halves, whose backs are capped with hydrogen and face each other across a gap.", "check_against_measurements": {"summary": "Barriers for holes were compared with 18 photoemission values from three groups, mostly of simple oxides on GaN. A change of insulator within one group's values was 0.63 eV off, against 1.03 eV for predicting no change, but among the metal oxides alone it was hardly better than predicting no change. Barriers for electrons failed the same check (1.6 eV off, no better than no change), and oxynitrides, the interface's own dipole and the other properties are unchecked.", "properties": {"barrier for holes": {"bar": "missed, with an error in a change of 0.63 eV, where 0.5 was allowed and predicting no change gives 1.03", "least_change_taken_as_resolved": "0.65 eV"}}, "failed": {"barrier for electrons": "an error in a change of 1.63 eV, against a bar of 0.50 and 1.60 for predicting no change"}}, "caveats": ["The hybrid's gaps of these glasses can miss those of real films by about 2 eV either way. Silica's is 9.9 eV against a measured 8.9 (Afanas'ev and Stesmans, 2000), and MgO's barriers on GaN are 2.3 eV for holes and 0.1 for electrons, against a measured 1.2 and 2.8 (Supardan and colleagues, 2019)."], "caution": "Some of these results are doubtful; see the notes after them.", "quench_ps": 13.8, "barriers_ev": {"electrons": -0.29, "holes": -0.362}, "r2scan_gap_at_one_k_point_ev": 0.581, "largest_force_left_ev_angstrom": 0.118, "structure_from_learned_potential": {"lattice_angstrom": [[9.567, 5.524, 0.0], [-9.567, 5.524, 0.0], [0.0, 0.0, 47.091]], "sites_fractional": [["Ga", 0.0002, 0.5011, 0.5961], ["Ga", 0.1713, 0.8398, 0.5949], ["Ga", 0.0034, 0.0022, 0.5976], ["Ga", 0.1661, 0.3327, 0.5971], ["Ga", 0.3365, 0.6678, 0.5964], ["Ga", 0.3356, 0.1687, 0.5959], ["Ga", 0.501, 0.4996, 0.5958], ["Ga", 0.6657, 0.8282, 0.5947], ["Ga", 0.5009, 1.0, 0.5983], ["Ga", 0.6676, 0.3326, 0.5943], ["Ga", 0.8323, 0.6634, 0.5972], ["Ga", 0.8331, 0.1666, 0.5963], ["N", 0.1698, 0.6693, 0.583], ["N", 0.3381, 0.0027, 0.582], ["N", 0.1669, 0.1684, 0.5823], ["N", 0.3331, 0.4993, 0.5831], ["N", 0.5003, 0.8322, 0.5821], ["N", 0.5009, 0.3348, 0.5819], ["N", 0.6673, 0.664, 0.5817], ["N", 0.8344, 0.999, 0.5833], ["N", 0.6665, 0.164, 0.5822], ["N", 0.8352, 0.4997, 0.5812], ["N", 0.0001, 0.8345, 0.583], ["N", 1.0, 0.3332, 0.5825], ["Ga", 0.167, 0.6668, 0.5411], ["Ga", 0.3347, 0.0006, 0.5409], ["Ga", 0.1665, 0.1669, 0.5412], ["Ga", 0.3331, 0.4997, 0.5412], ["Ga", 0.4996, 0.8334, 0.541], ["Ga", 0.5, 0.3336, 0.5407], ["Ga", 0.6671, 0.6661, 0.5407], ["Ga", 0.834, 0.0001, 0.5413], ["Ga", 0.6663, 0.1656, 0.541], ["Ga", 0.8338, 0.5003, 0.5406], ["Ga", 0.9995, 0.8335, 0.5414], ["Ga", 0.9999, 0.3332, 0.5411], ["N", 0.0, 0.5, 0.5271], ["N", 0.1667, 0.8333, 0.5271], ["N", 0.0, 0.0, 0.5271], ["N", 0.1667, 0.3333, 0.5271], ["N", 0.3333, 0.6667, 0.5271], ["N", 0.3333, 0.1667, 0.5271], ["N", 0.5, 0.5, 0.5271], ["N", 0.6667, 0.8333, 0.5271], ["N", 0.5, 0.0, 0.5271], ["N", 0.6667, 0.3333, 0.5271], ["N", 0.8333, 0.6667, 0.5271], ["N", 0.8333, 0.1667, 0.5271], ["Ga", 0.0, 0.5, 0.4855], ["Ga", 0.1667, 0.8333, 0.4855], ["Ga", 0.0, 0.0, 0.4855], ["Ga", 0.1667, 0.3333, 0.4855], ["Ga", 0.3333, 0.6667, 0.4855], ["Ga", 0.3333, 0.1667, 0.4855], ["Ga", 0.5, 0.5, 0.4855], ["Ga", 0.6667, 0.8333, 0.4855], ["Ga", 0.5, 0.0, 0.4855], ["Ga", 0.6667, 0.3333, 0.4855], ["Ga", 0.8333, 0.6667, 0.4855], ["Ga", 0.8333, 0.1667, 0.4855], ["N", 0.1667, 0.6667, 0.4719], ["N", 0.3333, 1.0, 0.4719], ["N", 0.1667, 0.1667, 0.4719], ["N", 0.3333, 0.5, 0.4719], ["N", 0.5, 0.8333, 0.4719], ["N", 0.5, 0.3333, 0.4719], ["N", 0.6667, 0.6667, 0.4719], ["N", 0.8333, 1.0, 0.4719], ["N", 0.6667, 0.1667, 0.4719], ["N", 0.8333, 0.5, 0.4719], ["N", 0.0, 0.8333, 0.4719], ["N", 1.0, 0.3333, 0.4719], ["Ga", 0.1667, 0.6667, 0.4304], ["Ga", 0.3333, 1.0, 0.4304], ["Ga", 0.1667, 0.1667, 0.4304], ["Ga", 0.3333, 0.5, 0.4304], ["Ga", 0.5, 0.8333, 0.4304], ["Ga", 0.5, 0.3333, 0.4304], ["Ga", 0.6667, 0.6667, 0.4304], ["Ga", 0.8333, 1.0, 0.4304], ["Ga", 0.6667, 0.1667, 0.4304], ["Ga", 0.8333, 0.5, 0.4304], ["Ga", 0.0, 0.8333, 0.4304], ["Ga", 1.0, 0.3333, 0.4304], ["N", 0.0, 0.5, 0.4168], ["N", 0.1667, 0.8333, 0.4168], ["N", 0.0, 0.0, 0.4168], ["N", 0.1667, 0.3333, 0.4168], ["N", 0.3333, 0.6667, 0.4168], ["N", 0.3333, 0.1667, 0.4168], ["N", 0.5, 0.5, 0.4168], ["N", 0.6667, 0.8333, 0.4168], ["N", 0.5, 0.0, 0.4168], ["N", 0.6667, 0.3333, 0.4168], ["N", 0.8333, 0.6667, 0.4168], ["N", 0.8333, 0.1667, 0.4168], ["Ga", 0.0, 0.5, 0.3752], ["Ga", 0.1667, 0.8333, 0.3752], ["Ga", 0.0, 0.0, 0.3752], ["Ga", 0.1667, 0.3333, 0.3752], ["Ga", 0.3333, 0.6667, 0.3752], ["Ga", 0.3333, 0.1667, 0.3752], ["Ga", 0.5, 0.5, 0.3752], ["Ga", 0.6667, 0.8333, 0.3752], ["Ga", 0.5, 0.0, 0.3752], ["Ga", 0.6667, 0.3333, 0.3752], ["Ga", 0.8333, 0.6667, 0.3752], ["Ga", 0.8333, 0.1667, 0.3752], ["N", 0.1667, 0.6667, 0.3616], ["N", 0.3333, 1.0, 0.3616], ["N", 0.1667, 0.1667, 0.3616], ["N", 0.3333, 0.5, 0.3616], ["N", 0.5, 0.8333, 0.3616], ["N", 0.5, 0.3333, 0.3616], ["N", 0.6667, 0.6667, 0.3616], ["N", 0.8333, 1.0, 0.3616], ["N", 0.6667, 0.1667, 0.3616], ["N", 0.8333, 0.5, 0.3616], ["N", 0.0, 0.8333, 0.3616], ["N", 1.0, 0.3333, 0.3616], ["H", 0.3333, 1.0, 0.34], ["H", 0.1667, 0.1667, 0.34], ["H", 0.3333, 0.5, 0.34], ["H", 0.5, 0.8333, 0.34], ["H", 0.6667, 0.6667, 0.34], ["H", 0.6667, 0.1667, 0.34], ["H", 0.8333, 0.5, 0.34], ["H", 0.0, 0.8333, 0.34], ["H", 1.0, 0.3333, 0.34], ["Ga", 0.0022, 0.5015, 0.9991], ["Ga", 0.1684, 0.8348, 0.0007], ["Ga", 0.0028, 0.0001, 0.9992], ["Ga", 0.1639, 0.3307, 0.9991], ["Ga", 0.3359, 0.6698, 0.9992], ["Ga", 0.3312, 0.1657, 0.9995], ["Ga", 0.4993, 0.4984, 0.9998], ["Ga", 0.6696, 0.8324, 0.0025], ["Ga", 0.5048, 0.0041, 0.9998], ["Ga", 0.6673, 0.3346, 0.9998], ["Ga", 0.8337, 0.6639, 0.0004], ["Ga", 0.8364, 0.1688, 0.0002], ["N", 0.1691, 0.6688, 0.0139], ["N", 0.3358, 0.0015, 0.0135], ["N", 0.1672, 0.166, 0.0138], ["N", 0.3336, 0.4998, 0.0129], ["N", 0.5027, 0.8358, 0.0138], ["N", 0.498, 0.3319, 0.0133], ["N", 0.6659, 0.6628, 0.014], ["N", 0.837, 0.0015, 0.0142], ["N", 0.6711, 0.1714, 0.0141], ["N", 0.8335, 0.4991, 0.0135], ["N", 0.9992, 0.8313, 0.0135], ["N", 0.0009, 0.3352, 0.0137], ["Ga", 0.167, 0.6667, 0.0549], ["Ga", 0.334, 0.0004, 0.0549], ["Ga", 0.1668, 0.1666, 0.0548], ["Ga", 0.3332, 0.4999, 0.0545], ["Ga", 0.4997, 0.8336, 0.055], ["Ga", 0.4995, 0.333, 0.0548], ["Ga", 0.6664, 0.6656, 0.0553], ["Ga", 0.8346, 0.0009, 0.0552], ["Ga", 0.6677, 0.1676, 0.055], ["Ga", 0.8335, 0.4996, 0.0548], ["Ga", 0.9999, 0.8333, 0.0549], ["Ga", 0.0003, 0.3338, 0.0548], ["N", 0.0, 0.5, 0.0687], ["N", 0.1667, 0.8333, 0.0687], ["N", 0.0, 0.0, 0.0687], ["N", 0.1667, 0.3333, 0.0687], ["N", 0.3333, 0.6667, 0.0687], ["N", 0.3333, 0.1667, 0.0687], ["N", 0.5, 0.5, 0.0687], ["N", 0.6667, 0.8333, 0.0687], ["N", 0.5, 0.0, 0.0687], ["N", 0.6667, 0.3333, 0.0687], ["N", 0.8333, 0.6667, 0.0687], ["N", 0.8333, 0.1667, 0.0687], ["Ga", 0.0, 0.5, 0.1103], ["Ga", 0.1667, 0.8333, 0.1103], ["Ga", 0.0, 0.0, 0.1103], ["Ga", 0.1667, 0.3333, 0.1103], ["Ga", 0.3333, 0.6667, 0.1103], ["Ga", 0.3333, 0.1667, 0.1103], ["Ga", 0.5, 0.5, 0.1103], ["Ga", 0.6667, 0.8333, 0.1103], ["Ga", 0.5, 0.0, 0.1103], ["Ga", 0.6667, 0.3333, 0.1103], ["Ga", 0.8333, 0.6667, 0.1103], ["Ga", 0.8333, 0.1667, 0.1103], ["N", 0.1667, 0.6667, 0.1239], ["N", 0.3333, 1.0, 0.1239], ["N", 0.1667, 0.1667, 0.1239], ["N", 0.3333, 0.5, 0.1239], ["N", 0.5, 0.8333, 0.1239], ["N", 0.5, 0.3333, 0.1239], ["N", 0.6667, 0.6667, 0.1239], ["N", 0.8333, 1.0, 0.1239], ["N", 0.6667, 0.1667, 0.1239], ["N", 0.8333, 0.5, 0.1239], ["N", 0.0, 0.8333, 0.1239], ["N", 1.0, 0.3333, 0.1239], ["Ga", 0.1667, 0.6667, 0.1655], ["Ga", 0.3333, 1.0, 0.1655], ["Ga", 0.1667, 0.1667, 0.1655], ["Ga", 0.3333, 0.5, 0.1655], ["Ga", 0.5, 0.8333, 0.1655], ["Ga", 0.5, 0.3333, 0.1655], ["Ga", 0.6667, 0.6667, 0.1655], ["Ga", 0.8333, 1.0, 0.1655], ["Ga", 0.6667, 0.1667, 0.1655], ["Ga", 0.8333, 0.5, 0.1655], ["Ga", 0.0, 0.8333, 0.1655], ["Ga", 1.0, 0.3333, 0.1655], ["N", 0.0, 0.5, 0.179], ["N", 0.1667, 0.8333, 0.179], ["N", 0.0, 0.0, 0.179], ["N", 0.1667, 0.3333, 0.179], ["N", 0.3333, 0.6667, 0.179], ["N", 0.3333, 0.1667, 0.179], ["N", 0.5, 0.5, 0.179], ["N", 0.6667, 0.8333, 0.179], ["N", 0.5, 0.0, 0.179], ["N", 0.6667, 0.3333, 0.179], ["N", 0.8333, 0.6667, 0.179], ["N", 0.8333, 0.1667, 0.179], ["Ga", 0.0, 0.5, 0.2206], ["Ga", 0.1667, 0.8333, 0.2206], ["Ga", 0.0, 0.0, 0.2206], ["Ga", 0.1667, 0.3333, 0.2206], ["Ga", 0.3333, 0.6667, 0.2206], ["Ga", 0.3333, 0.1667, 0.2206], ["Ga", 0.5, 0.5, 0.2206], ["Ga", 0.6667, 0.8333, 0.2206], ["Ga", 0.5, 0.0, 0.2206], ["Ga", 0.6667, 0.3333, 0.2206], ["Ga", 0.8333, 0.6667, 0.2206], ["Ga", 0.8333, 0.1667, 0.2206], ["N", 0.1667, 0.6667, 0.2342], ["N", 0.3333, 1.0, 0.2342], ["N", 0.1667, 0.1667, 0.2342], ["N", 0.3333, 0.5, 0.2342], ["N", 0.5, 0.8333, 0.2342], ["N", 0.5, 0.3333, 0.2342], ["N", 0.6667, 0.6667, 0.2342], ["N", 0.8333, 1.0, 0.2342], ["N", 0.6667, 0.1667, 0.2342], ["N", 0.8333, 0.5, 0.2342], ["N", 0.0, 0.8333, 0.2342], ["N", 1.0, 0.3333, 0.2342], ["H", 0.3333, 1.0, 0.2559], ["H", 0.1667, 0.1667, 0.2559], ["H", 0.3333, 0.5, 0.2559], ["H", 0.5, 0.8333, 0.2559], ["H", 0.6667, 0.6667, 0.2559], ["H", 0.6667, 0.1667, 0.2559], ["H", 0.8333, 0.5, 0.2559], ["H", 0.0, 0.8333, 0.2559], ["H", 1.0, 0.3333, 0.2559], ["O", 0.6095, 0.5228, 0.7898], ["N", 0.0142, 0.9974, 0.9591], ["N", 0.7063, 0.7895, 0.736], ["N", 0.0213, 0.8267, 0.6876], ["Sn", 0.985, 0.6742, 0.881], ["O", 0.0789, 0.3984, 0.7904], ["Sn", 0.0072, 0.69, 0.6551], ["Sn", 0.843, 0.8086, 0.7046], ["O", 0.8085, 0.5342, 0.903], ["O", 0.2183, 0.1883, 0.783], ["O", 0.9663, 0.2667, 0.8986], ["O", 0.67, 0.3325, 0.6333], ["O", 0.0015, 0.5245, 0.9611], ["O", 0.3405, 0.2146, 0.7358], ["Sn", 0.5562, 0.1821, 0.8252], ["O", 0.8313, 0.9983, 0.9194], ["Sn", 0.0027, 0.1668, 0.6615], ["Sn", 0.9992, 0.9729, 0.8765], ["N", 0.1712, 0.6822, 0.6815], ["O", 0.5837, 0.4329, 0.7408], ["O", 0.5608, 0.8884, 0.9064], ["O", 0.9962, 0.9769, 0.7396], ["O", 0.3902, 0.7534, 0.7458], ["Sn", 0.3238, 0.4957, 0.9424], ["Sn", 0.7201, 0.3626, 0.8777], ["O", 0.5696, 0.3252, 0.9092], ["O", 0.8916, 0.6745, 0.7343], ["Sn", 0.1191, 0.2543, 0.812], ["Hf", 0.4241, 0.3543, 0.7735], ["Sn", 0.6599, 0.4867, 0.6582], ["O", 0.7635, 0.3509, 0.7483], ["N", 0.8328, 0.1642, 0.638], ["N", 0.005, 0.5083, 0.6368], ["Sn", 0.8333, 0.9341, 0.7656], ["O", 0.5087, 0.5069, 0.6358], ["O", 0.3306, 0.1513, 0.9594], ["Sn", 0.5071, 0.6575, 0.6614], ["N", 0.1444, 0.6548, 0.8992], ["O", 0.6541, 0.8109, 0.6342], ["Sn", 0.3276, 0.3483, 0.7075], ["Sn", 0.0939, 0.7284, 0.7202], ["O", 0.3389, 0.4021, 0.8088], ["N", 0.4534, 0.7995, 0.8557], ["O", 0.0881, 0.5794, 0.7455], ["N", 0.337, 0.6717, 0.9591], ["O", 0.9552, 0.2533, 0.8352], ["N", 0.0014, 0.8389, 0.9089], ["O", 0.3174, 0.4411, 0.7463], ["Sn", 0.8453, 0.8313, 0.9377], ["O", 0.3296, 0.0046, 0.6838], ["O", 0.6854, 0.833, 0.9633], ["N", 0.9337, 0.4693, 0.8601], ["O", 0.2889, 0.4901, 0.9022], ["Sn", 0.8297, 0.1401, 0.8661], ["N", 0.5861, 0.627, 0.8489], ["Hf", 0.6608, 0.5083, 0.9337], ["O", 0.4953, 0.4952, 0.9585], ["Sn", 0.5679, 0.8552, 0.7274], ["Sn", 0.4417, 0.9499, 0.8811], ["N", 0.3209, 0.6579, 0.8024], ["O", 0.3321, 0.5082, 0.6847], ["O", 0.8066, 0.6541, 0.9606], ["Sn", 0.112, 0.4634, 0.8825], ["O", 0.0264, 0.0252, 0.6372], ["O", 0.6192, 0.3735, 0.8436], ["O", 0.7081, 0.0195, 0.755], ["Sn", 0.2447, 0.5697, 0.7625], ["O", 0.3278, 0.1632, 0.6338], ["O", 0.4994, 0.2235, 0.7868], ["N", 0.5082, 0.9849, 0.6377], ["O", 0.5538, 0.1113, 0.728], ["N", 0.6469, 0.1499, 0.8687], ["N", 0.7683, 0.4234, 0.6864], ["N", 0.5206, 0.8358, 0.6847], ["O", 0.9537, 0.0579, 0.7969], ["N", 0.5311, 0.0277, 0.9605], ["O", 0.1675, 0.1823, 0.6861], ["O", 0.6749, 0.6906, 0.9128], ["Sn", 0.9341, 0.4211, 0.815], ["O", 0.1071, 0.0911, 0.8416], ["Sn", 0.393, 0.8501, 0.8168], ["Sn", 0.675, 0.9788, 0.6558], ["O", 0.5436, 0.0168, 0.7991], ["Sn", 0.1748, 0.9928, 0.9327], ["Sn", 0.1886, 0.0327, 0.7547], ["O", 0.841, 0.1561, 0.9607], ["Sn", 0.3546, 0.8598, 0.6652], ["N", 0.8123, 0.9519, 0.8629], ["Hf", 0.0155, 0.9171, 0.8147], ["Sn", 0.3919, 0.5728, 0.8327], ["Sn", 0.6476, 0.16, 0.7664], ["Sn", 0.0101, 0.1726, 0.9358], ["O", 0.1522, 0.3376, 0.6366], ["N", 0.8262, 0.6501, 0.6366], ["N", 0.3533, 0.0199, 0.9098], ["Sn", 0.6651, 0.9803, 0.9426], ["O", 0.1234, 0.1228, 0.9066], ["O", 0.8369, 0.9958, 0.6827], ["O", 0.1561, 0.9186, 0.7912], ["N", 0.9425, 0.7791, 0.8501], ["O", 0.644, 0.3483, 0.9609], ["O", 0.2354, 0.9018, 0.7376], ["Sn", 0.6089, 0.3029, 0.714], ["Hf", 0.2031, 0.041, 0.6621], ["Sn", 0.7733, 0.5308, 0.7629], ["O", 0.0022, 0.3331, 0.6821], ["O", 0.7476, 0.2513, 0.8049], ["Sn", 0.1655, 0.5034, 0.6615], ["O", 0.1756, 0.8553, 0.635], ["N", 0.8773, 0.5673, 0.802], ["Sn", 0.4971, 0.1648, 0.9382], ["N", 0.1624, 0.3262, 0.9594], ["O", 0.4865, 0.3455, 0.6865], ["O", 0.3404, 0.6556, 0.6374], ["O", 0.824, 0.7928, 0.7964], ["O", 0.6597, 0.6466, 0.6837], ["Sn", 0.168, 0.6729, 0.942], ["Sn", 0.6252, 0.7859, 0.8768], ["Sn", 0.7348, 0.6128, 0.8239], ["O", 0.3797, 0.0015, 0.8415], ["O", 0.2027, 0.4411, 0.8483], ["O", 0.1716, 0.839, 0.9607], ["Sn", 0.836, 0.3378, 0.6567]]}, "structure_after_r2scan": {"lattice_angstrom": [[9.567, 5.524, 0.0], [-9.567, 5.524, 0.0], [0.0, 0.0, 47.091]], "sites_fractional": [["Ga", 0.999, 0.4994, 0.5959], ["Ga", 0.1699, 0.8383, 0.5947], ["Ga", 0.0028, 0.0012, 0.5973], ["Ga", 0.1653, 0.3317, 0.5968], ["Ga", 0.3355, 0.6664, 0.5961], ["Ga", 0.3345, 0.1674, 0.5956], ["Ga", 0.5, 0.4984, 0.5955], ["Ga", 0.6646, 0.8269, 0.5944], ["Ga", 0.4997, 0.9987, 0.598], ["Ga", 0.6668, 0.3316, 0.594], ["Ga", 0.8312, 0.662, 0.597], ["Ga", 0.832, 0.1653, 0.5959], ["N", 0.1689, 0.668, 0.5831], ["N", 0.3368, 0.0013, 0.582], ["N", 0.1663, 0.1676, 0.5823], ["N", 0.3323, 0.4983, 0.583], ["N", 0.4992, 0.831, 0.5821], ["N", 0.5002, 0.3337, 0.5819], ["N", 0.6664, 0.663, 0.5816], ["N", 0.8336, 0.9978, 0.5833], ["N", 0.6656, 0.163, 0.5822], ["N", 0.8346, 0.4986, 0.5811], ["N", 0.9993, 0.8334, 0.583], ["N", 0.9992, 0.332, 0.5824], ["Ga", 0.1671, 0.6668, 0.5411], ["Ga", 0.3346, 0.0005, 0.5408], ["Ga", 0.1665, 0.1669, 0.5411], ["Ga", 0.333, 0.4996, 0.5411], ["Ga", 0.4996, 0.8334, 0.5409], ["Ga", 0.4999, 0.3335, 0.5406], ["Ga", 0.667, 0.666, 0.5406], ["Ga", 0.8339, 0.0, 0.5412], ["Ga", 0.6662, 0.1656, 0.5409], ["Ga", 0.8338, 0.5003, 0.5405], ["Ga", 0.9993, 0.8334, 0.5413], ["Ga", 0.9999, 0.3332, 0.541], ["N", 0.0, 0.5, 0.5271], ["N", 0.1667, 0.8333, 0.5271], ["N", 0.0, 0.0, 0.5271], ["N", 0.1667, 0.3333, 0.5271], ["N", 0.3333, 0.6667, 0.5271], ["N", 0.3333, 0.1667, 0.5271], ["N", 0.5, 0.5, 0.5271], ["N", 0.6667, 0.8333, 0.5271], ["N", 0.5, 0.0, 0.5271], ["N", 0.6667, 0.3333, 0.5271], ["N", 0.8333, 0.6667, 0.5271], ["N", 0.8333, 0.1667, 0.5271], ["Ga", 0.0, 0.5, 0.4855], ["Ga", 0.1667, 0.8333, 0.4855], ["Ga", 0.0, 0.0, 0.4855], ["Ga", 0.1667, 0.3333, 0.4855], ["Ga", 0.3333, 0.6667, 0.4855], ["Ga", 0.3333, 0.1667, 0.4855], ["Ga", 0.5, 0.5, 0.4855], ["Ga", 0.6667, 0.8333, 0.4855], ["Ga", 0.5, 0.0, 0.4855], ["Ga", 0.6667, 0.3333, 0.4855], ["Ga", 0.8333, 0.6667, 0.4855], ["Ga", 0.8333, 0.1667, 0.4855], ["N", 0.1667, 0.6667, 0.4719], ["N", 0.3333, 1.0, 0.4719], ["N", 0.1667, 0.1667, 0.4719], ["N", 0.3333, 0.5, 0.4719], ["N", 0.5, 0.8333, 0.4719], ["N", 0.5, 0.3333, 0.4719], ["N", 0.6667, 0.6667, 0.4719], ["N", 0.8333, 1.0, 0.4719], ["N", 0.6667, 0.1667, 0.4719], ["N", 0.8333, 0.5, 0.4719], ["N", 0.0, 0.8333, 0.4719], ["N", 1.0, 0.3333, 0.4719], ["Ga", 0.1667, 0.6667, 0.4304], ["Ga", 0.3333, 1.0, 0.4304], ["Ga", 0.1667, 0.1667, 0.4304], ["Ga", 0.3333, 0.5, 0.4304], ["Ga", 0.5, 0.8333, 0.4304], ["Ga", 0.5, 0.3333, 0.4304], ["Ga", 0.6667, 0.6667, 0.4304], ["Ga", 0.8333, 1.0, 0.4304], ["Ga", 0.6667, 0.1667, 0.4304], ["Ga", 0.8333, 0.5, 0.4304], ["Ga", 0.0, 0.8333, 0.4304], ["Ga", 1.0, 0.3333, 0.4304], ["N", 0.0, 0.5, 0.4168], ["N", 0.1667, 0.8333, 0.4168], ["N", 0.0, 0.0, 0.4168], ["N", 0.1667, 0.3333, 0.4168], ["N", 0.3333, 0.6667, 0.4168], ["N", 0.3333, 0.1667, 0.4168], ["N", 0.5, 0.5, 0.4168], ["N", 0.6667, 0.8333, 0.4168], ["N", 0.5, 0.0, 0.4168], ["N", 0.6667, 0.3333, 0.4168], ["N", 0.8333, 0.6667, 0.4168], ["N", 0.8333, 0.1667, 0.4168], ["Ga", 0.0, 0.5, 0.3752], ["Ga", 0.1667, 0.8333, 0.3752], ["Ga", 0.0, 0.0, 0.3752], ["Ga", 0.1667, 0.3333, 0.3752], ["Ga", 0.3333, 0.6667, 0.3752], ["Ga", 0.3333, 0.1667, 0.3752], ["Ga", 0.5, 0.5, 0.3752], ["Ga", 0.6667, 0.8333, 0.3752], ["Ga", 0.5, 0.0, 0.3752], ["Ga", 0.6667, 0.3333, 0.3752], ["Ga", 0.8333, 0.6667, 0.3752], ["Ga", 0.8333, 0.1667, 0.3752], ["N", 0.1667, 0.6667, 0.3616], ["N", 0.3333, 1.0, 0.3616], ["N", 0.1667, 0.1667, 0.3616], ["N", 0.3333, 0.5, 0.3616], ["N", 0.5, 0.8333, 0.3616], ["N", 0.5, 0.3333, 0.3616], ["N", 0.6667, 0.6667, 0.3616], ["N", 0.8333, 1.0, 0.3616], ["N", 0.6667, 0.1667, 0.3616], ["N", 0.8333, 0.5, 0.3616], ["N", 0.0, 0.8333, 0.3616], ["N", 1.0, 0.3333, 0.3616], ["H", 0.3333, 1.0, 0.34], ["H", 0.1667, 0.1667, 0.34], ["H", 0.3333, 0.5, 0.34], ["H", 0.5, 0.8333, 0.34], ["H", 0.6667, 0.6667, 0.34], ["H", 0.6667, 0.1667, 0.34], ["H", 0.8333, 0.5, 0.34], ["H", 0.0, 0.8333, 0.34], ["H", 1.0, 0.3333, 0.34], ["Ga", 0.0006, 0.502, 0.9989], ["Ga", 0.1669, 0.8356, 0.0008], ["Ga", 0.0013, 0.0008, 0.9993], ["Ga", 0.1625, 0.3311, 0.9991], ["Ga", 0.3344, 0.6708, 0.999], ["Ga", 0.3298, 0.1663, 0.9998], ["Ga", 0.4979, 0.4989, 0.9998], ["Ga", 0.6682, 0.833, 0.0026], ["Ga", 0.5034, 0.0049, 0.9999], ["Ga", 0.6661, 0.3358, 0.9999], ["Ga", 0.8325, 0.6647, 0.0004], ["Ga", 0.835, 0.1697, 0.0003], ["N", 0.1677, 0.6695, 0.0136], ["N", 0.3345, 0.0021, 0.0134], ["N", 0.166, 0.1667, 0.0138], ["N", 0.3325, 0.5007, 0.0127], ["N", 0.5014, 0.8363, 0.0136], ["N", 0.4968, 0.3328, 0.0132], ["N", 0.6649, 0.6634, 0.0138], ["N", 0.8357, 0.0022, 0.0141], ["N", 0.6699, 0.1722, 0.0139], ["N", 0.8328, 0.5001, 0.0134], ["N", 0.9981, 0.8321, 0.0134], ["N", 0.9998, 0.336, 0.0135], ["Ga", 0.1668, 0.6668, 0.0549], ["Ga", 0.3338, 0.0004, 0.055], ["Ga", 0.1666, 0.1668, 0.055], ["Ga", 0.333, 0.4999, 0.0545], ["Ga", 0.4995, 0.8337, 0.0551], ["Ga", 0.4994, 0.3331, 0.0549], ["Ga", 0.6663, 0.6656, 0.0554], ["Ga", 0.8346, 0.0011, 0.0553], ["Ga", 0.6675, 0.1677, 0.0551], ["Ga", 0.8336, 0.4998, 0.0549], ["Ga", 0.9997, 0.8334, 0.055], ["Ga", 0.0001, 0.3339, 0.0548], ["N", 0.0, 0.5, 0.0687], ["N", 0.1667, 0.8333, 0.0687], ["N", 0.0, 0.0, 0.0687], ["N", 0.1667, 0.3333, 0.0687], ["N", 0.3333, 0.6667, 0.0687], ["N", 0.3333, 0.1667, 0.0687], ["N", 0.5, 0.5, 0.0687], ["N", 0.6667, 0.8333, 0.0687], ["N", 0.5, 0.0, 0.0687], ["N", 0.6667, 0.3333, 0.0687], ["N", 0.8333, 0.6667, 0.0687], ["N", 0.8333, 0.1667, 0.0687], ["Ga", 0.0, 0.5, 0.1103], ["Ga", 0.1667, 0.8333, 0.1103], ["Ga", 0.0, 0.0, 0.1103], ["Ga", 0.1667, 0.3333, 0.1103], ["Ga", 0.3333, 0.6667, 0.1103], ["Ga", 0.3333, 0.1667, 0.1103], ["Ga", 0.5, 0.5, 0.1103], ["Ga", 0.6667, 0.8333, 0.1103], ["Ga", 0.5, 0.0, 0.1103], ["Ga", 0.6667, 0.3333, 0.1103], ["Ga", 0.8333, 0.6667, 0.1103], ["Ga", 0.8333, 0.1667, 0.1103], ["N", 0.1667, 0.6667, 0.1239], ["N", 0.3333, 1.0, 0.1239], ["N", 0.1667, 0.1667, 0.1239], ["N", 0.3333, 0.5, 0.1239], ["N", 0.5, 0.8333, 0.1239], ["N", 0.5, 0.3333, 0.1239], ["N", 0.6667, 0.6667, 0.1239], ["N", 0.8333, 1.0, 0.1239], ["N", 0.6667, 0.1667, 0.1239], ["N", 0.8333, 0.5, 0.1239], ["N", 0.0, 0.8333, 0.1239], ["N", 1.0, 0.3333, 0.1239], ["Ga", 0.1667, 0.6667, 0.1655], ["Ga", 0.3333, 1.0, 0.1655], ["Ga", 0.1667, 0.1667, 0.1655], ["Ga", 0.3333, 0.5, 0.1655], ["Ga", 0.5, 0.8333, 0.1655], ["Ga", 0.5, 0.3333, 0.1655], ["Ga", 0.6667, 0.6667, 0.1655], ["Ga", 0.8333, 1.0, 0.1655], ["Ga", 0.6667, 0.1667, 0.1655], ["Ga", 0.8333, 0.5, 0.1655], ["Ga", 0.0, 0.8333, 0.1655], ["Ga", 1.0, 0.3333, 0.1655], ["N", 0.0, 0.5, 0.179], ["N", 0.1667, 0.8333, 0.179], ["N", 0.0, 0.0, 0.179], ["N", 0.1667, 0.3333, 0.179], ["N", 0.3333, 0.6667, 0.179], ["N", 0.3333, 0.1667, 0.179], ["N", 0.5, 0.5, 0.179], ["N", 0.6667, 0.8333, 0.179], ["N", 0.5, 0.0, 0.179], ["N", 0.6667, 0.3333, 0.179], ["N", 0.8333, 0.6667, 0.179], ["N", 0.8333, 0.1667, 0.179], ["Ga", 0.0, 0.5, 0.2206], ["Ga", 0.1667, 0.8333, 0.2206], ["Ga", 0.0, 0.0, 0.2206], ["Ga", 0.1667, 0.3333, 0.2206], ["Ga", 0.3333, 0.6667, 0.2206], ["Ga", 0.3333, 0.1667, 0.2206], ["Ga", 0.5, 0.5, 0.2206], ["Ga", 0.6667, 0.8333, 0.2206], ["Ga", 0.5, 0.0, 0.2206], ["Ga", 0.6667, 0.3333, 0.2206], ["Ga", 0.8333, 0.6667, 0.2206], ["Ga", 0.8333, 0.1667, 0.2206], ["N", 0.1667, 0.6667, 0.2342], ["N", 0.3333, 1.0, 0.2342], ["N", 0.1667, 0.1667, 0.2342], ["N", 0.3333, 0.5, 0.2342], ["N", 0.5, 0.8333, 0.2342], ["N", 0.5, 0.3333, 0.2342], ["N", 0.6667, 0.6667, 0.2342], ["N", 0.8333, 1.0, 0.2342], ["N", 0.6667, 0.1667, 0.2342], ["N", 0.8333, 0.5, 0.2342], ["N", 0.0, 0.8333, 0.2342], ["N", 1.0, 0.3333, 0.2342], ["H", 0.3333, 1.0, 0.2559], ["H", 0.1667, 0.1667, 0.2559], ["H", 0.3333, 0.5, 0.2559], ["H", 0.5, 0.8333, 0.2559], ["H", 0.6667, 0.6667, 0.2559], ["H", 0.6667, 0.1667, 0.2559], ["H", 0.8333, 0.5, 0.2559], ["H", 0.0, 0.8333, 0.2559], ["H", 1.0, 0.3333, 0.2559], ["O", 0.6053, 0.5227, 0.7895], ["N", 0.0103, 0.9985, 0.9589], ["N", 0.7037, 0.7884, 0.7362], ["N", 0.0189, 0.8243, 0.6878], ["Sn", 0.9804, 0.6747, 0.8816], ["O", 0.0742, 0.398, 0.7904], ["Sn", 0.0045, 0.6878, 0.6552], ["Sn", 0.8403, 0.8067, 0.7047], ["O", 0.8014, 0.5368, 0.9023], ["O", 0.216, 0.1893, 0.7833], ["O", 0.9641, 0.2679, 0.8987], ["O", 0.6702, 0.3316, 0.633], ["O", 0.9994, 0.5227, 0.9605], ["O", 0.3357, 0.2132, 0.7362], ["Sn", 0.5513, 0.1825, 0.8254], ["O", 0.8283, 0.9995, 0.919], ["Sn", 0.0011, 0.1646, 0.6613], ["Sn", 0.9944, 0.9731, 0.8767], ["N", 0.1688, 0.6794, 0.6816], ["O", 0.5792, 0.4321, 0.7406], ["O", 0.5595, 0.8924, 0.9061], ["O", 0.9929, 0.9769, 0.7402], ["O", 0.3764, 0.741, 0.7419], ["Sn", 0.3204, 0.497, 0.9424], ["Sn", 0.7163, 0.3621, 0.8779], ["O", 0.5675, 0.3245, 0.9093], ["O", 0.8865, 0.6701, 0.7339], ["Sn", 0.1148, 0.2534, 0.8121], ["Hf", 0.4194, 0.3551, 0.7735], ["Sn", 0.6583, 0.4845, 0.658], ["O", 0.758, 0.3475, 0.749], ["N", 0.831, 0.1614, 0.6378], ["N", 0.0033, 0.5051, 0.6367], ["Sn", 0.8287, 0.9332, 0.7657], ["O", 0.5078, 0.5054, 0.6356], ["O", 0.3269, 0.1513, 0.9595], ["Sn", 0.5051, 0.6548, 0.6613], ["N", 0.1429, 0.6584, 0.8991], ["O", 0.6507, 0.8093, 0.6341], ["Sn", 0.3238, 0.3452, 0.7074], ["Sn", 0.0915, 0.727, 0.7201], ["O", 0.333, 0.4047, 0.8087], ["N", 0.4454, 0.8007, 0.8554], ["O", 0.0804, 0.5758, 0.7456], ["N", 0.3347, 0.6736, 0.9586], ["O", 0.9522, 0.2528, 0.8354], ["N", 0.9966, 0.8397, 0.9089], ["O", 0.311, 0.4382, 0.7462], ["Sn", 0.841, 0.832, 0.9378], ["O", 0.3276, 0.0018, 0.6837], ["O", 0.6815, 0.8338, 0.9631], ["N", 0.9294, 0.4688, 0.8604], ["O", 0.285, 0.4897, 0.902], ["Sn", 0.8263, 0.1403, 0.8664], ["N", 0.5824, 0.6317, 0.8479], ["Hf", 0.6571, 0.5089, 0.934], ["O", 0.4917, 0.4961, 0.9581], ["Sn", 0.5626, 0.8495, 0.7276], ["Sn", 0.4361, 0.9502, 0.8816], ["N", 0.3221, 0.6645, 0.8011], ["O", 0.3301, 0.5044, 0.6843], ["O", 0.8049, 0.655, 0.9603], ["Sn", 0.1083, 0.4658, 0.8828], ["O", 0.0262, 0.0242, 0.6368], ["O", 0.6167, 0.3742, 0.8437], ["O", 0.6991, 0.015, 0.7557], ["Sn", 0.2375, 0.5667, 0.7623], ["O", 0.3275, 0.1607, 0.6336], ["O", 0.4945, 0.2239, 0.787], ["N", 0.5057, 0.9813, 0.6375], ["O", 0.547, 0.1101, 0.7284], ["N", 0.6427, 0.1495, 0.8683], ["N", 0.7647, 0.4191, 0.6864], ["N", 0.5201, 0.8335, 0.6846], ["O", 0.9512, 0.0586, 0.7967], ["N", 0.5262, 0.0258, 0.9601], ["O", 0.1656, 0.1799, 0.686], ["O", 0.6697, 0.6917, 0.9124], ["Sn", 0.9287, 0.4189, 0.8153], ["O", 0.1036, 0.0931, 0.8419], ["Sn", 0.3773, 0.8507, 0.8173], ["Sn", 0.6728, 0.9769, 0.6558], ["O", 0.5308, 0.0138, 0.7992], ["Sn", 0.1707, 0.994, 0.9328], ["Sn", 0.1842, 0.0313, 0.7555], ["O", 0.8382, 0.1572, 0.9606], ["Sn", 0.3528, 0.8564, 0.6654], ["N", 0.808, 0.9517, 0.8621], ["Hf", 0.0119, 0.9178, 0.8152], ["Sn", 0.3881, 0.5776, 0.8322], ["Sn", 0.6393, 0.1566, 0.7668], ["Sn", 0.0073, 0.1729, 0.9361], ["O", 0.1494, 0.3358, 0.6364], ["N", 0.8242, 0.6475, 0.6364], ["N", 0.3484, 0.021, 0.91], ["Sn", 0.663, 0.9819, 0.9427], ["O", 0.12, 0.1235, 0.9066], ["O", 0.8361, 0.9927, 0.6822], ["O", 0.1548, 0.9182, 0.7926], ["N", 0.9418, 0.7799, 0.8502], ["O", 0.6412, 0.3493, 0.9609], ["O", 0.2296, 0.8992, 0.7386], ["Sn", 0.6054, 0.3016, 0.7141], ["Hf", 0.2028, 0.0395, 0.6618], ["Sn", 0.7686, 0.5286, 0.763], ["O", 0.0006, 0.3305, 0.6819], ["O", 0.7417, 0.2475, 0.8052], ["Sn", 0.1632, 0.5016, 0.6616], ["O", 0.1721, 0.8524, 0.6349], ["N", 0.8714, 0.5633, 0.8019], ["Sn", 0.493, 0.1649, 0.9385], ["N", 0.1599, 0.3271, 0.9591], ["O", 0.4824, 0.3424, 0.6865], ["O", 0.3377, 0.6525, 0.6374], ["O", 0.8217, 0.7928, 0.7962], ["O", 0.6583, 0.6449, 0.6836], ["Sn", 0.1651, 0.6747, 0.9421], ["Sn", 0.6204, 0.7864, 0.8767], ["Sn", 0.731, 0.6127, 0.8236], ["O", 0.3733, 0.0054, 0.8423], ["O", 0.1982, 0.4512, 0.8479], ["O", 0.1666, 0.8393, 0.9605], ["Sn", 0.8343, 0.3353, 0.6565]]}, "definitions": "The barrier for holes is the channel's valence edge less the insulator's, and that for electrons is the insulator's conduction edge less the channel's. By our own rule, the glass's valence edge passes over one filled level for every 20 anions, which in oxides usually puts it 0.2 to 0.7 eV under the highest, and with nitrogen can put it further. Its conduction edge passes over up to as many empty levels that are spread over fewer than ten atoms.", "notes_on_the_results": {"known_limit": "Against 12 measured cases on GaN and SiC, ten of this method's conduction edges were within about 0.8 eV, as often high as low. MgO's was about 3 eV too low, and that of an oxide of Al and Ti 1.5 eV too high. So a change in the barrier for electrons between insulators was no better than predicting none. "}, "run_times": ["r²SCAN and HSE06 on the channel's crystal (4 atoms): 11 s on 16 vCPUs (Intel Xeon).", "melt, quench and vibrations of the glass with PET-MAD, 6 runs (112 atoms): 2,591 to 2,926 s each on 4 vCPUs (AMD EPYC).", "r²SCAN relaxation of the glass in the DFT code, 6 runs (112 atoms): 140 to 654 s each on 16 vCPUs (AMD EPYC, Intel Xeon).", "levels of the glass in the DFT code, once with HSE06 and twice with dielectric-dependent PBE0, 5 runs (112 atoms): 381 to 610 s each on 16 vCPUs (AMD EPYC, Intel Xeon).", "melt and quench of the insulator on the channel with PET-MAD, 10 runs (291 atoms): 1,044 to 2,365 s each on 16 vCPUs (AMD EPYC).", "r²SCAN relaxation of the stack in the DFT code, 10 runs (381 atoms): 440 to 945 s each on 16 vCPUs (AMD EPYC, Intel Xeon)."]}